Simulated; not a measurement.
{"formula": "Hf3CuSi3", "space_group": "C2/m", "property": "relaxed structure and formation energy", "method": {"name": "r²SCAN", "program": "dft", "known_error": "On alloys and other crystals with few anions or none in our tests, it missed measured formation enthalpies by 0.05 eV per atom and volumes by 1.5% on average. Its competing phases and elements may have used any of our builds. Put on one zero, their energies agreed within 0.13 meV per atom in nine of ten, but about one magnetic run in fifty ended in another state."}, "notes": ["A learned potential took the relaxation's first steps, and DFT finished it. No distortion of lower symmetry was looked for, except any that an order of spins or orbitals brings, so the crystal may be unstable against one.", "The values with spin–orbit coupling rest on a further run, with no atom moved. All the others leave it out.", "The hull is built from a list of measured and predicted phases of these elements, in the same method. Most of those were relaxed by a learned potential and then loosely by DFT, which in a few left the potential's cell as it was.", "In our tests the cohesive energies of 22 transition metals missed by 0.4 eV per atom on average, and a compound carries its elements' errors in proportion.", "The states at the Fermi level are averaged over about 0.1 eV.", "A label such as Hf1 counts that element's sites, in the structure's order.", "The formation energy is relative to hcp Hf, fcc Cu and diamond Si.", "Our list of phases has no other structure of this formula, so none was compared."], "structure": {"cell": {"a": 9.855, "b": 3.778, "c": 12.872, "beta": 109.85}, "sites": [["Hf", "4i", 0.0146, 0, 0.3762], ["Hf", "4i", 0.1109, 0, 0.9228], ["Hf", "4i", 0.2479, 0, 0.2268], ["Cu", "4i", 0.268, 0, 0.6081], ["Si", "4i", 0.3677, 0, 0.4558], ["Si", "4i", 0.3862, 0, 0.9237], ["Si", "4i", 0.4717, 0, 0.7704]], "relaxed_in": "r²SCAN", "before_relaxation": {"source": "a calculated one from the Alexandria database", "space_group": "C2/m", "cell": {"a": 9.922, "b": 3.796, "c": 12.923, "beta": 109.77}, "sites": [["Hf", "4i", 0.014, 0, 0.3759], ["Hf", "4i", 0.1113, 0, 0.9227], ["Hf", "4i", 0.2475, 0, 0.2263], ["Cu", "4i", 0.2682, 0, 0.6081], ["Si", "4i", 0.3684, 0, 0.4559], ["Si", "4i", 0.3862, 0, 0.924], ["Si", "4i", 0.4725, 0, 0.7708]]}}, "values": {"formation_energy_eV_per_atom": -0.763, "energy_above_hull_meV_per_atom": 9, "cohesive_energy_eV_per_atom": 6.05, "band_gap_eV": 0.0, "states_at_fermi_level_per_eV_per_atom": 0.33, "unenhanced_sommerfeld_coefficient_mJ_per_K2_per_mol_of_atoms": 0.77, "density_g_per_cm3": 10.07, "volume_Å3_per_atom": 16.1, "magnetic_order": "none", "formation_energy_with_spin_orbit_eV_per_atom": -0.764, "band_gap_with_spin_orbit_eV": 0.0, "states_at_fermi_level_with_spin_orbit_per_eV_per_atom": 0.33, "dimensions_of_bonding": 3, "is_polar": false, "nearest_neighbours_Å": {"Cu–Si": 2.3, "Si–Si": 2.39, "Hf–Si": 2.71}, "neighbours": {"Hf1": "6 Si (2 at 2.71, 2 at 2.78 and 2 at 2.81 Å), 4 Cu (2 at 2.81, 1 at 2.86 and 1 at 3.18 Å) and 5 Hf at 3.28 to 3.62 Å [1 more Si at 3.28 Å]", "Hf2": "7 Si (1 at 2.71, 4 at 2.73 and 2 at 2.91 Å) and 10 Hf at 3.32 to 3.78 Å", "Hf3": "6 Si at 2.71 to 2.88 Å, 2 Cu at 2.89 Å and 9 Hf at 3.28 to 3.78 Å", "Cu": "4 Si (2 at 2.30, 1 at 2.36 and 1 at 2.47 Å) and 6 Hf at 2.81 to 3.18 Å", "Si1": "3 Cu (2 at 2.30 and 1 at 2.47 Å), 1 Si at 2.47 Å and 5 Hf (3 at 2.78 and 2 at 2.81 Å)", "Si2": "2 Si at 2.39 and 2.43 Å (100° apart) and 7 Hf (3 at 2.71, 2 at 2.73 and 2 at 2.91 Å)", "Si3": "1 Cu at 2.36 Å, 1 Si at 2.39 Å (Cu–Si–Si 107°) and 7 Hf at 2.71 to 2.88 Å"}, "shortest_distances_of_other_pairs_Å": {"Cu–Cu": 3.28}, "lowest_mixture_of_other_formulas": [{"formula": "Hf4CuSi4", "space_group": "C2/m", "share_of_atoms": 0.857, "formation_energy_eV_per_atom": -0.793, "structure_is_from": "the Materials Project"}, {"formula": "HfCuSi", "space_group": "Pnma", "share_of_atoms": 0.143, "formation_energy_eV_per_atom": -0.64, "structure_is_from": "the Materials Project"}], "energy_above_that_mixture_meV_per_atom": 9}, "notes_on_the_results": {"notes": ["The relaxed crystal is itself among the listed phases, one from Alexandria.", "No lower state came from starting with parallel spins."]}, "run_times": {"relaxation_and_ground_state": ["The learned potential PET-MAD, first guess at the structure, which DFT may not use (14 atoms): 10 s on 4 vCPUs (AMD EPYC).", "r²SCAN single point, 2 runs (14 atoms): 23 s (144 k-points, light settings) and 26 s (48 k-points, spin-polarised) on 4 vCPUs (AMD EPYC).", "r²SCAN single point, 3 runs (14 atoms): from 11 s (144 k-points, spin-polarised, light settings) to 18 s (432 k-points) on 16 vCPUs (AMD EPYC), summing to 42 s.", "r²SCAN relaxation (14 atoms, 200 k-points, 5 steps): 18 s on 16 vCPUs (AMD EPYC).", "r²SCAN single point with band energies (14 atoms, 225 k-points, bands at 294 k-points): 30 s on 16 vCPUs (AMD EPYC).", "r²SCAN single point with density of states (14 atoms, 108 k-points, 864-point k-mesh for the density of states): 21 s on 16 vCPUs (AMD EPYC).", "r²SCAN+SOC single point with density of states (14 atoms, 108 k-points, 864-point k-mesh for the density of states): 77 s on 16 vCPUs (AMD EPYC).", "Together these used 54 vCPU-minutes."]}}